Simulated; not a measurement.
{"series": "Wet etching by peracetic acid, as an oxidant, with 3 further water molecules: Ge–GeH₃, with OH or F on the centre", "what_changes": "the number of F groups on the centre", "about": "These values are gathered from the members' own records, and the series may have further members that aren't given here. A pair of members is compared in the methods that have both. The methods disagree on it if two put it in opposite orders, each by more than any stated margin, and it's otherwise too close to tell if one is within that margin. Signs are counted likewise. A percentage is null where the mean size is within the margin. Agreement between methods doesn't show that they're right.", "quantities": [{"quantity": "the free-energy barrier at 25 °C, in kJ/mol, as the largest rise from the separate reactants, their complex or an intermediate", "methods_and_checks": ["Each cluster is a free molecule, whose name gives the bond that breaks after a dash, or as atoms 1 and 2 of its SMILES, and one step's rate isn't a film's etch rate. The functionals' values are def2-TZVPD single points by PySCF 2.15.1, in SMD water unless another continuum is named, on B3LYP-D4's structures, which a learned potential proposed, and with B3LYP-D4's vibrations. Any CCSD(T) is Psi4 1.11's DLPNO, with MP2's correction to the basis limit and ωB97M-V's solvation. The separate reactants are the cluster alone, and the etchant with its waters, each at 1 mol/L but for water, which is pure. Every method's barrier is along the path whose top is the lowest found by ωB97M-V, though it may start from a minimum beside that path, and every method's highest free energy is on that same path, which needn't be the lowest by the other methods. These calculations missed their check against measurements. ωB97M-V's barriers are 13 kJ/mol (17%) off on average for molecules in water, and order 49 of 53 clearly different pairs rightly, but its differences are about as far off as the measured ones are large. Against films' etch rates it's 27 kJ/mol (30%) off for Si, Ge and their compounds, and 44 (54%) too low for metals' oxides. It orders only 24 of 35 clear pairs of films rightly, and wrongly makes nitride faster than silica in dilute HF, and Ge slower than Si in H₂O₂.", "In our oxidations by peroxides, ωB97M-V is on average 14 kJ/mol (about 12% of the barrier) above CCSD(T) at 100 highest saddles whose O–O is over 1.7 Å, by up to 49, but on average level with it at 292 shorter ones. So a barrier with a long O–O is probably too high, and its choice between two mechanisms with unlike O–O lengths is unreliable.", "The products' complex is the lowest oxidised form that was found, which may lie further steps beyond the last saddle."], "members": [{"member": "Ge(OH)₃–GeH₃", "note": "Oxidation in several steps.", "ωB97M-V": 120.5, "PBE0-D3(BJ)": 99.2, "r²SCAN-D4": 65.3, "LC-ωPBE-D3(BJ)": 142.4, "ωB97M-V in C-PCM": 127.3}, {"member": "Ge(OH)₂F–GeH₃", "note": "Oxidation in several steps.", "ωB97M-V": 108.5, "PBE0-D3(BJ)": 95.0, "r²SCAN-D4": 50.8, "LC-ωPBE-D3(BJ)": 133.0, "ωB97M-V in C-PCM": 100.8}, {"member": "Ge(OH)F₂–GeH₃", "note": "Oxidation in several steps. Its record lists a doubt.", "ωB97M-V": 94.5, "PBE0-D3(BJ)": 86.1, "LC-ωPBE-D3(BJ)": 126.6}, {"member": "GeF₃–GeH₃", "note": "Oxidation in several steps. Its record lists a doubt.", "ωB97M-V": 78.0, "PBE0-D3(BJ)": 77.6, "LC-ωPBE-D3(BJ)": 113.9, "ωB97M-V in C-PCM": 79.1}]}, {"quantity": "the path's highest free energy above the separate reactants at 25 °C, in kJ/mol", "methods_and_checks": ["Each cluster is a free molecule, whose name gives the bond that breaks after a dash, or as atoms 1 and 2 of its SMILES, and one step's rate isn't a film's etch rate. The functionals' values are def2-TZVPD single points by PySCF 2.15.1, in SMD water unless another continuum is named, on B3LYP-D4's structures, which a learned potential proposed, and with B3LYP-D4's vibrations. Any CCSD(T) is Psi4 1.11's DLPNO, with MP2's correction to the basis limit and ωB97M-V's solvation. The separate reactants are the cluster alone, and the etchant with its waters, each at 1 mol/L but for water, which is pure. Every method's barrier is along the path whose top is the lowest found by ωB97M-V, though it may start from a minimum beside that path, and every method's highest free energy is on that same path, which needn't be the lowest by the other methods. These calculations missed their check against measurements. ωB97M-V's barriers are 13 kJ/mol (17%) off on average for molecules in water, and order 49 of 53 clearly different pairs rightly, but its differences are about as far off as the measured ones are large. Against films' etch rates it's 27 kJ/mol (30%) off for Si, Ge and their compounds, and 44 (54%) too low for metals' oxides. It orders only 24 of 35 clear pairs of films rightly, and wrongly makes nitride faster than silica in dilute HF, and Ge slower than Si in H₂O₂.", "In our oxidations by peroxides, ωB97M-V is on average 14 kJ/mol (about 12% of the barrier) above CCSD(T) at 100 highest saddles whose O–O is over 1.7 Å, by up to 49, but on average level with it at 292 shorter ones. So a barrier with a long O–O is probably too high, and its choice between two mechanisms with unlike O–O lengths is unreliable.", "The products' complex is the lowest oxidised form that was found, which may lie further steps beyond the last saddle."], "members": [{"member": "Ge(OH)₃–GeH₃", "ωB97M-V": 120.5, "PBE0-D3(BJ)": 99.2, "r²SCAN-D4": 65.3, "LC-ωPBE-D3(BJ)": 142.4, "ωB97M-V in C-PCM": 127.3}, {"member": "Ge(OH)₂F–GeH₃", "ωB97M-V": 108.5, "PBE0-D3(BJ)": 95.0, "r²SCAN-D4": 50.8, "LC-ωPBE-D3(BJ)": 133.0, "ωB97M-V in C-PCM": 100.8}, {"member": "Ge(OH)F₂–GeH₃", "ωB97M-V": 94.5, "PBE0-D3(BJ)": 86.1, "LC-ωPBE-D3(BJ)": 126.6}, {"member": "GeF₃–GeH₃", "ωB97M-V": 78.0, "PBE0-D3(BJ)": 77.6, "LC-ωPBE-D3(BJ)": 113.9, "ωB97M-V in C-PCM": 79.1}]}, {"quantity": "the free energy of the whole reaction with the neutral reagent, between separate molecules with no explicit water at 25 °C, in kJ/mol", "methods_and_checks": ["Each cluster is a free molecule, whose name gives the bond that breaks after a dash, or as atoms 1 and 2 of its SMILES, and one step's rate isn't a film's etch rate. The functionals' values are def2-TZVPD single points by PySCF 2.15.1, in SMD water unless another continuum is named, on B3LYP-D4's structures, which a learned potential proposed, and with B3LYP-D4's vibrations. Any CCSD(T) is Psi4 1.11's DLPNO, with MP2's correction to the basis limit and ωB97M-V's solvation. The separate reactants are the cluster alone, and the etchant with its waters, each at 1 mol/L but for water, which is pure.", "Against eight measured equilibria, ωB97M-V's net reactions are 28 kJ/mol (109%) too favourable for the four in which HF replaces a borate's OH, and 6 (47%) off on average for the rest."], "members": [{"member": "Ge(OH)₃–GeH₃", "ωB97M-V": -367.4, "PBE0-D3(BJ)": -349.6, "r²SCAN-D4": -352.5, "LC-ωPBE-D3(BJ)": -369.4, "CCSD(T)": -373.3, "ωB97M-V in C-PCM": -369.0}, {"member": "Ge(OH)₂F–GeH₃", "ωB97M-V": -355.6, "PBE0-D3(BJ)": -339.2, "r²SCAN-D4": -342.0, "LC-ωPBE-D3(BJ)": -358.3, "CCSD(T)": -362.9, "ωB97M-V in C-PCM": -357.3}, {"member": "Ge(OH)F₂–GeH₃", "ωB97M-V": -342.1, "PBE0-D3(BJ)": -326.3, "r²SCAN-D4": -329.5, "LC-ωPBE-D3(BJ)": -345.5, "CCSD(T)": -350.1, "ωB97M-V in C-PCM": -345.6}, {"member": "GeF₃–GeH₃", "ωB97M-V": -331.4, "PBE0-D3(BJ)": -317.1, "r²SCAN-D4": -321.0, "LC-ωPBE-D3(BJ)": -336.0, "CCSD(T)": -341.5, "ωB97M-V in C-PCM": -336.0}], "agreement": {"margin": 4.0, "all methods": {"on_each_member's_sign": {"agree": 4, "disagree": 0}, "on_each_pair's_order": {"agree": 6, "disagree": 0}}, "PBE0-D3(BJ) against ωB97M-V": {"on_each_member's_sign": {"agree": 4, "disagree": 0}, "on_each_pair's_order": {"agree": 6, "disagree": 0}, "mean_difference": 16.1, "mean_absolute_difference_as_percent_of_the_mean_size": 4.6, "mean_absolute_difference_in_changes_between_members_as_percent_of_their_mean_size": 9.1}, "r²SCAN-D4 against ωB97M-V": {"on_each_member's_sign": {"agree": 4, "disagree": 0}, "on_each_pair's_order": {"agree": 6, "disagree": 0}, "mean_difference": 12.9, "mean_absolute_difference_as_percent_of_the_mean_size": 3.7, "mean_absolute_difference_in_changes_between_members_as_percent_of_their_mean_size": 11.9}, "LC-ωPBE-D3(BJ) against ωB97M-V": {"on_each_member's_sign": {"agree": 4, "disagree": 0}, "on_each_pair's_order": {"agree": 6, "disagree": 0}, "mean_difference": -3.17, "mean_absolute_difference_as_percent_of_the_mean_size": 0.9, "mean_absolute_difference_in_changes_between_members_as_percent_of_their_mean_size": 7.0}, "CCSD(T) against ωB97M-V": {"on_each_member's_sign": {"agree": 4, "disagree": 0}, "on_each_pair's_order": {"agree": 6, "disagree": 0}, "mean_difference": -7.83, "mean_absolute_difference_as_percent_of_the_mean_size": 2.2, "mean_absolute_difference_in_changes_between_members_as_percent_of_their_mean_size": 10.9}, "ωB97M-V in C-PCM against ωB97M-V": {"on_each_member's_sign": {"agree": 4, "disagree": 0}, "on_each_pair's_order": {"agree": 6, "disagree": 0}, "mean_difference": -2.85, "mean_absolute_difference_as_percent_of_the_mean_size": 0.8, "mean_absolute_difference_in_changes_between_members_as_percent_of_their_mean_size": 8.9}}}]}